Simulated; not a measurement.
{"material": "amorphous Si₅₉C₃₀H₁₁ at 2.149 g/cm³", "family": "covalent amorphous films", "design": {"base": "Si", "second": "H", "second_percent": 11, "third": "C", "third_percent": 30, "fourth": null, "fourth_percent": 0, "packing": 89}, "nominal_atomic_percent": {"C": 30.0, "H": 11.0, "Si": 59.0}, "method": "One cell of this glass, which learned potentials quenched from the melt and DFT then relaxed. One cell's values scatter about the glass's. Springs hindered gas molecules from forming while it was hot, and where there is Si they also hinder any O from bonding to C or H. The density is an input. So fast a quench leaves far more dangling bonds than a real film has, and the composition may really crystallise or unmix. VASP then calculated the cells in r²SCAN+rVV10 at one k-point, without spin. A cell counts as relaxed if no force is over 0.15 eV/Å. A learned potential proposes how the ions follow a strain or a field, and directions in which it slides are pinned. That can leave one cell's modulus a fifth too high. The moduli are Voigt's averages, an upper bound. Neighbours are counted within 0.4 Å of the sum of their covalent radii but not across four-membered rings, and their means are over the atoms other than hydrogen. The mean bond length averages each kind of bond's median, and leaves out bonds to hydrogen. The formation energy is from the elements' crystals and molecules, whose runs had their own cutoff and k-meshes, with no correction. The electrons' responses are plain r²SCAN's. The spectrum is of independent electrons on a finer mesh, with the empty bands raised by HSE06's shift. The index is at 633 nm, from ε∞ in a finite field, with that spectrum's dispersion. A defect's absorption can pull a cell's index below √ε∞.", "check_against_measurements": {"summary": "Against measurements on deposited films, at their measured densities, this method's mean error, and its root-mean-square error in a change, were: Young's modulus 15% high and 31% (9 cases, and 4 with no value); index 31% high and 76% (10 cases, and 7 with no value); dielectric constant κ 4% low and 23% (13 cases, and 1 with no value). Over amorphous materials of all sorts, they were 1% high and 2% for 50 bond lengths, and 1% high and 13% for 53 coordination numbers. The index did no better than predicting no change. No formation energy or thermal conductivity was compared.", "properties": {"Young's modulus": {"bar": "missed, with an error in a change of 31%, against a bar of 22% and 143% for predicting no change", "least_change_taken_as_resolved": "37%"}, "dielectric constant κ": {"bar": "missed, with an error in a change of 23%, against a bar of 15% and 40% for predicting no change", "least_change_taken_as_resolved": "27%"}, "mean bond length": {"bar": "missed, with an error in a change of 2.7% among films, against a bar of 2% and 22% for predicting no change", "least_change_taken_as_resolved": "4%"}, "mean coordination number": {"bar": "missed, with an error in a change of 13% (15% among films), against a bar of 10% and 69% for predicting no change", "least_change_taken_as_resolved": "17%"}}, "failed": {"refractive index": "an error in a change of 76%, against a bar of 3.5% and 18% for predicting no change"}}, "atoms_in_the_cell": {"C": 33, "H": 12, "Si": 64}, "density_g_per_cm3": 2.149, "youngs_modulus_gpa": 118.088, "mean_coordination": 3.959, "mean_bond_length_angstrom": 2.072, "formation_energy_ev_per_atom": 0.206, "pressure_gpa": -4.818, "bulk_modulus_gpa": 60.5, "shear_modulus_gpa": 50.264, "failures": [], "structure_from_the_learned_potential": {"cubic_cell_side_angstrom": 11.945, "positions_angstrom": {"C": [[1.332, 9.145, 0.088], [8.275, 11.518, 6.815], [9.267, 8.88, 5.799], [9.057, 6.194, 7.386], [1.514, 4.872, 5.61], [11.919, 10.959, 10.532], [10.74, 1.207, 8.506], [10.647, 4.171, 9.392], [0.043, 6.297, 7.603], [10.523, 1.884, 2.06], [0.18, 2.118, 11.121], [6.354, 8.734, 5.989], [0.022, 6.588, 10.607], [1.441, 3.159, 1.711], [7.501, 8.669, 8.42], [2.044, 0.189, 0.711], [7.33, 10.068, 3.522], [8.176, 2.027, 8.478], [10.155, 8.766, 2.909], [1.618, 8.505, 9.07], [8.853, 11.282, 1.198], [10.627, 3.724, 6.33], [10.872, 6.495, 4.832], [8.899, 6.498, 10.337], [0.281, 6.725, 1.849], [10.54, 8.742, 8.675], [9.121, 2.059, 11.193], [8.853, 11.087, 9.917], [11.472, 4.048, 3.395], [10.605, 4.518, 0.51], [10.208, 8.714, 11.766], [9.958, 11.477, 4.183], [11.498, 10.842, 1.802]], "H": [[5.777, 2.893, 3.704], [6.813, 6.79, 2.49], [7.055, 0.378, 11.482], [8.121, 6.533, 4.791], [2.73, 10.692, 10.206], [4.256, 11.602, 8.823], [3.257, 5.008, 2.673], [1.121, 2.909, 8.667], [3.62, 3.067, 5.935], [2.915, 2.47, 11.427], [1.463, 0.738, 9.132], [4.993, 8.328, 3.505]], "Si": [[10.542, 5.047, 7.705], [3.377, 11.205, 1.36], [3.721, 6.73, 7.221], [0.463, 3.524, 9.861], [9.013, 7.567, 8.728], [1.693, 5.404, 7.455], [9.369, 5.174, 1.842], [0.105, 7.374, 6.035], [8.552, 7.724, 11.688], [9.077, 2.937, 5.434], [6.417, 2.08, 9.242], [11.625, 4.763, 5.05], [1.524, 9.838, 10.245], [1.593, 5.572, 10.253], [2.943, 3.546, 2.791], [9.032, 0.305, 8.394], [10.576, 2.601, 0.274], [7.357, 6.148, 1.26], [0.68, 10.919, 0.394], [7.445, 5.303, 10.031], [7.325, 5.399, 7.646], [10.624, 6.937, 2.974], [6.051, 11.437, 4.306], [0.073, 7.578, 8.973], [9.735, 3.299, 3.158], [0.005, 9.601, 3.188], [7.828, 9.562, 6.744], [10.177, 0.108, 2.373], [10.059, 9.765, 1.302], [7.194, 10.116, 9.623], [10.38, 9.918, 10.175], [10.475, 5.465, 10.756], [9.319, 0.539, 5.568], [11.657, 11.027, 5.071], [9.103, 9.729, 4.12], [6.587, 0.459, 6.487], [4.529, 7.902, 11.422], [6.156, 7.586, 7.342], [1.738, 1.972, 0.257], [2.889, 8.825, 1.057], [5.72, 11.824, 8.657], [11.094, 1.894, 6.716], [0.122, 0.705, 9.772], [5.91, 9.144, 4.337], [5.64, 5.799, 11.521], [7.273, 2.855, 7.045], [2.186, 6.754, 5.172], [5.086, 2.614, 2.405], [5.329, 0.267, 2.199], [10.872, 9.269, 6.74], [6.606, 9.183, 11.707], [8.538, 0.231, 11.46], [9.243, 6.98, 5.664], [7.157, 10.682, 1.734], [1.598, 7.75, 2.824], [2.406, 3.272, 5.091], [0.789, 1.336, 5.078], [6.189, 3.963, 0.848], [3.025, 7.44, 9.405], [7.497, 3.116, 11.079], [9.683, 2.544, 9.412], [0.196, 2.376, 2.954], [0.166, 4.773, 1.726], [0.019, 7.759, 0.123]]}}, "structure_relaxed_by_dft": {"cubic_cell_side_angstrom": 11.945, "positions_angstrom": {"C": [[1.331, 9.142, 0.085], [8.172, 11.487, 6.797], [9.265, 8.862, 5.801], [9.086, 6.196, 7.388], [1.54, 4.856, 5.66], [11.903, 10.967, 10.538], [10.721, 1.218, 8.438], [10.645, 4.171, 9.395], [0.08, 6.32, 7.597], [10.533, 1.875, 2.061], [0.183, 2.113, 11.104], [6.315, 8.711, 5.981], [0.034, 6.589, 10.585], [1.437, 3.15, 1.694], [7.465, 8.638, 8.413], [2.052, 0.177, 0.749], [7.329, 10.077, 3.523], [8.125, 2.013, 8.497], [10.163, 8.735, 2.887], [1.603, 8.576, 8.999], [8.868, 11.269, 1.187], [10.681, 3.767, 6.365], [10.894, 6.503, 4.832], [8.902, 6.491, 10.334], [0.279, 6.715, 1.83], [10.532, 8.751, 8.662], [9.134, 2.046, 11.179], [8.85, 11.081, 9.884], [11.497, 4.049, 3.402], [10.596, 4.515, 0.515], [10.208, 8.707, 11.761], [9.954, 11.444, 4.188], [11.509, 10.833, 1.825]], "H": [[5.786, 2.992, 3.692], [6.832, 6.811, 2.504], [7.056, 0.363, 11.51], [8.14, 6.501, 4.785], [2.7, 10.729, 10.241], [4.212, 11.574, 8.998], [3.269, 5.003, 2.678], [1.044, 2.871, 8.637], [3.627, 2.981, 5.913], [2.937, 2.425, 11.403], [1.45, 0.743, 9.102], [4.915, 8.554, 3.476]], "Si": [[10.572, 5.087, 7.732], [3.374, 11.204, 1.469], [3.743, 6.7, 7.224], [0.469, 3.538, 9.859], [9.014, 7.56, 8.716], [1.721, 5.391, 7.556], [9.365, 5.131, 1.883], [0.138, 7.404, 6.038], [8.551, 7.726, 11.682], [9.122, 2.883, 5.478], [6.31, 2.146, 9.238], [11.66, 4.782, 5.055], [1.51, 9.843, 10.248], [1.651, 5.55, 10.261], [2.929, 3.543, 2.789], [8.989, 0.307, 8.343], [10.583, 2.594, 0.264], [7.403, 6.198, 1.26], [0.674, 10.9, 0.403], [7.445, 5.288, 10.031], [7.352, 5.379, 7.632], [10.643, 6.912, 2.982], [6.577, 11.797, 4.277], [0.072, 7.588, 8.973], [9.762, 3.266, 3.191], [0.016, 9.591, 3.199], [7.808, 9.542, 6.742], [10.182, 0.094, 2.375], [10.066, 9.76, 1.293], [7.179, 10.118, 9.611], [10.368, 9.917, 10.166], [10.485, 5.466, 10.761], [8.801, 0.467, 5.245], [11.624, 11.009, 5.085], [9.141, 9.692, 4.116], [6.434, 0.418, 6.613], [4.52, 7.928, 11.439], [6.139, 7.501, 7.335], [1.745, 1.964, 0.24], [2.882, 8.821, 1.077], [5.659, 11.836, 8.788], [11.215, 2.04, 6.778], [0.108, 0.705, 9.749], [6.066, 9.009, 4.298], [5.668, 5.837, 11.539], [7.216, 2.854, 7.063], [2.211, 6.741, 5.165], [5.087, 2.639, 2.411], [5.384, 0.289, 2.266], [10.874, 9.28, 6.757], [6.613, 9.185, 11.693], [8.546, 0.218, 11.433], [9.268, 6.96, 5.658], [7.157, 10.682, 1.683], [1.598, 7.722, 2.836], [2.406, 3.264, 5.1], [0.746, 1.307, 5.061], [6.192, 3.944, 0.8], [3.011, 7.514, 9.362], [7.503, 3.084, 11.046], [9.662, 2.55, 9.387], [0.201, 2.375, 2.949], [0.169, 4.767, 1.714], [0.017, 7.752, 0.108]]}}, "run_times": ["melt and quenches on learned NEPs in LAMMPS, and an anneal on PET-MAD-S 1.6, 6 runs (107 to 110 atoms): 3,830 to 4,039 s each on 4 vCPUs (AMD EPYC).", "r²SCAN+rVV10 relaxation in VASP, 5 runs (107 to 110 atoms): 572 to 1,400 s each on 16 vCPUs (AMD EPYC, Intel Xeon).", "r²SCAN response to a field in VASP, 2 runs (107 to 110 atoms): 3,122 to 3,650 s each on 16 vCPUs (AMD EPYC).", "r²SCAN+rVV10 force constants in VASP, 2 runs (107 to 110 atoms): 678 to 1,189 s each on 16 vCPUs (AMD EPYC).", "r²SCAN+rVV10 elastic constants in VASP, 5 runs (107 to 110 atoms): 1,013 to 2,114 s each on 16 vCPUs (AMD EPYC).", "HSE06 levels in VASP, 3 runs (107 to 110 atoms): 103 to 139 s each on 16 vCPUs (AMD EPYC).", "r²SCAN optical spectrum in VASP, 3 runs (107 to 110 atoms): 370 to 816 s each on 16 vCPUs (AMD EPYC, Intel Xeon).", "r²SCAN response to a field in VASP, with no result: 102 s on 16 vCPUs (AMD EPYC)."]}